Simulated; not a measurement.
{"formula": "VAu2", "space_group": "Immm", "property": "relaxed structure and ground state", "method": {"name": "optB86b-vdW", "program": "VASP 6.6.1", "in_general": "The crystal is relaxed with density functional theory in VASP, a plane-wave PAW code, using optB86b-vdW, a nonlocal van der Waals functional, with spin. DFT starts from a learned potential's guess (PET-MAD or PET-OMat) where that lies near the starting structure, and from the starting structure too where the guess goes far. A few collinear magnetic orders are tried wherever a moment survives, and the relaxation keeps the starting symmetry unless such an order lowers it. All this is at 0 K, for perfectly ordered crystals, without zero-point energy, spin–orbit coupling or a Hubbard U. VASP gives the energies, forces and stresses, and our own optimiser moves the atoms and the cell, with the stress corrected for the finite cutoff.", "caveats": ["This functional's exchange is a GGA's, which makes a magnetic insulator's gap far too narrow, or closes it. In our test rev-vdW-DF2 gave NiCl₂ 1.0 eV, where HSE06 gave 4.2.", "It is sometimes given in Amm2, a subgroup of this structure's Cmcm."]}, "notes": ["This functional's exchange is a GGA's, which makes a magnetic insulator's gap far too narrow, or closes it. In our test rev-vdW-DF2 gave NiCl₂ 1.0 eV, where HSE06 gave 4.2."], "caution": "Some of these results are doubtful; see the notes after them.", "structure": {"cell": {"a": 3.077, "b": 3.755, "c": 8.472}, "sites": [["V", "2a", 0, 0, 0], ["Au", "4i", 0, 0, 0.3364]], "relaxed_in": "optB86b-vdW", "starting_structure": "a measured one from the Crystallography Open Database", "before_relaxation": {"space_group": "Cmcm", "cell": {"a": 8.482, "b": 4.81, "c": 4.684}, "sites": [["V", "4c", 0, 0.22, 0.25], ["Au", "8g", 0.17, 0.72, 0.25]]}}, "values": {"volume_Å3_per_atom": 16.31, "density_g_per_cm3": 15.1, "formation_energy_eV_per_atom": -0.041, "band_gap_eV": 0.0, "magnetic_order": "antiferromagnetic", "net_spin_moment_μB_per_formula_unit": 0.0, "largest_atomic_spin_moment_μB": 1.86}, "measured": ["The calculation began from the structure of COD 1510476 (Zeitschrift für Metallkunde 53, 433, 1962)."], "notes_on_the_results": {"notes": ["Relaxed VAu₂: space group Immm, 3 atoms in the primitive cell, 16.31 Å³ per atom, 15.10 g/cm³", "The crystal began in space group Cmcm with 6 atoms in the primitive cell, and ended within 0.03 Å of this higher symmetry.", "Neighbours: V has 10 Au (8 at 2.79 and 2 at 2.85 Å) and 2 V at 3.08 Å [cuboctahedron]. Au has 7 Au (1 at 2.77, 4 at 2.83 and 2 at 3.08 Å) and 5 V (4 at 2.79 and 1 at 2.85 Å) [cuboctahedron].", "DFT ends in this structure both from the starting structure and from a learned potential's guess.", "Formation energy: −0.041 eV per atom, from bcc V (space group Im-3m) and fcc Au (space group Fm-3m).", "Magnetism: antiferromagnetic, with no net moment. Spins are opposed in all of the V–V pairs at 3.08 Å and in none at 3.75 Å. The spins form alternating (1 0 −1) layers, 2.9 Å apart. The moments within atomic spheres, whose radii are about 0.4 of each atom's shortest bond and so grow with it, are V ±1.86 μB.", "This is the lowest state found from 11 collinear starts. On the structure relaxed from parallel spins, rougher runs with fewer k-points give the states these energies in meV per V, by the share of V–V pairs that are opposed: this order (half at 3.18 Å, half at 3.59 Å, all at 4.79 Å and half at 4.91 Å), −85; half at 3.18 Å, half at 3.59 Å, half at 4.79 Å and 5/8 at 4.91 Å, −81; none at 3.18 Å, none at 3.59 Å, none at 4.79 Å and all at 4.91 Å, −75; half at 3.18 Å, half at 3.59 Å, none at 4.79 Å and 3/4 at 4.91 Å, −69; all at 3.18 Å, none at 3.59 Å, all at 4.79 Å and half at 4.91 Å, −54; parallel, 0. With each relaxed and with the full k-points, this state lies 111 meV per V below parallel spins. The list leaves out further states, from −60 up.", "By our own fit to the orders' energies, the couplings compete. So a non-collinear order, which this search leaves out, may be lower.", "Band gap (optB86b-vdW): none, so it is a metal. The density of states at the Fermi level, averaged over about 0.1 eV, is 0.81 per eV per atom."], "on_the_method": {"caveats": ["By our own fit to the orders' energies, the couplings compete. So a non-collinear order, which this search leaves out, may be lower."]}}, "run_times": {"this_calculation": ["VASP, optB86b-vdW single point, 18 runs: from 34 s (6 atoms, 240 k-points, light settings) to 8.9 min (12 atoms, 128 k-points, spin-polarised, light settings) on 16 vCPUs, summing to 78 min.", "VASP, optB86b-vdW single point (24 atoms, 84 k-points, spin-polarised, light settings): 13 min on 32 vCPUs (AMD EPYC).", "The learned potential PET-OMat, finite-difference Hessian to precondition DFT's relaxation, 6 runs: from 7 s (6 atoms) to 8 s (12 atoms) on 4 vCPUs, summing to 47 s.", "VASP, optB86b-vdW relaxation, 6 runs (spin-polarised): from 2.9 min (6 atoms, 200 k-points, 3 steps) to 2.0 h (12 atoms, 96 k-points, 10 steps) on 16 vCPUs, summing to 4.0 h.", "VASP, optB86b-vdW single point with band energies (6 atoms, 512 k-points, bands at 654 k-points, spin-polarised): 16 min on 16 vCPUs (AMD EPYC).", "Together these used 97 vCPU-hours."]}}